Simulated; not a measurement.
{"formula": "Ca12Al14O33", "space_group": "I-4", "property": "the gap and the moments in a hybrid functional", "method": {"name": "a hybrid functional, starting from the crystal as relaxed in r²SCAN", "program": "dft", "settings": {"hybrid": "r2SCAN0"}, "run_in": "r²SCAN0", "as_run": ["The DFT code calculated the crystal as relaxed in r²SCAN, with no atom moved, in r²SCAN0, which has 25% exact exchange at every range, with the rest of exchange and correlation from r²SCAN."], "in_general": "Bands and any moments are made self-consistent in the hybrid from the ground state's magnetic order, with atoms held and without spin–orbit coupling. The less a crystal screens, the more exact exchange it needs. In our tests against 125 nonmagnetic solids' measured gaps, HSE06 was mostly nearer where PBE0 gave under 5 eV, which averaged 0.5 too wide. PBE0 was nearer above. Beyond 6.5 eV both fell short. The DFT code gives the levels and the moments, and our own scripts find the band edges among them.", "caveats": ["The real crystal has an extra oxide ion in a sixth of its cages, at random. This is an ordered model of it."]}, "notes": ["The DFT code calculated the crystal as relaxed in r²SCAN, with no atom moved, in r²SCAN0, which has 25% exact exchange at every range, with the rest of exchange and correlation from r²SCAN."], "structure": {"cell": {"a": 12.002, "c": 11.903}, "sites": [["Ca", "4e", 0, 0, 0.3213], ["Ca", "4f", 0, 0.5, 0.5144], ["Ca", "8g", 0.1113, 0.2468, 0.1227], ["Ca", "8g", 0.1352, 0.7543, 0.6232], ["Al", "2a", 0, 0, 0], ["Al", "2c", 0, 0.5, 0.25], ["Al", "8g", 0.0165, 0.7692, 0.8567], ["Al", "8g", 0.0181, 0.7304, 0.3925], ["Al", "8g", 0.1259, 0.2504, 0.6256], ["O", "2b", 0, 0, 0.5], ["O", "8g", 0.0353, 0.192, 0.7232], ["O", "8g", 0.0373, 0.308, 0.5249], ["O", "8g", 0.058, 0.5972, 0.3411], ["O", "8g", 0.0594, 0.8932, 0.9207], ["O", "8g", 0.0675, 0.3181, 0.9364], ["O", "8g", 0.0691, 0.1938, 0.3068], ["O", "8g", 0.1473, 0.7114, 0.816], ["O", "8g", 0.1534, 0.7797, 0.4273]], "relaxed_in": "r²SCAN", "starting_structure": "a calculated one from the Alexandria database"}, "values": {"band_gap_by_r²SCAN0_in_eV": 4.03}, "notes_on_the_results": {"notes": ["Band gap (r²SCAN0): 4.03 eV, direct, at Γ. r²SCAN's own gap is 2.26 eV, and direct."]}, "run_times": {"this_calculation": ["r²SCAN0 single point with band energies (59 atoms, 16 k-points, bands at 2 k-points): 1.8 min on 32 vCPUs (Intel Xeon)."]}}